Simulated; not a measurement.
{"formula": "BiSb3Se6", "space_group": "P2_1/m", "property": "point defect", "of": {"defect": "Te on Sb's site", "site": ["Sb", "2e", 0.3521, 0.25, 0.9323]}, "method": {"name": "r²SCAN+rVV10 supercell at one k-point, searched from several starting structures in PBEsol, corrected for its size, and set against HSE06's band edges", "program": "VASP 6.6.1, with our DFT code for the band edges and the permittivity, and pydefect 0.10.1 for the correction"}, "notes": ["Charges from +1 to −1 were calculated, in a supercell of 60 atoms whose images lie 11.9 Å apart. There, at one mean-value k-point, away from Γ, VASP relaxed 13 defect structures with PBEsol, and then, with r²SCAN+rVV10, the best at each charge that the defect held. A relaxation stops, often at its first step in the second functional, once it is predicted to gain under 4 meV more in the first or 8 meV in the second, and that gain is counted. One that runs out of steps may have up to 50 meV left. The size correction (after Kumagai and Oba) uses a static permittivity of 31 to 135 by axis. Of three sites it is on the one that is lowest at a charge of +1, by 0.08 and 0.15 eV in PBEsol. Its other charges were started only there, and on another site its levels may differ.", "Only the nearest neighbours are listed, so longer bonds may be left out.", "The remaining notes are on the crystal's structure and ground state.", "The ground state's band edges weren't searched for again with spin–orbit coupling, so its gap with that may be too wide. The ground state's two gaps alone don't show whether spin–orbit coupling has inverted the bands.", "Without spin–orbit coupling, the gap in r²SCAN+rVV10 of a compound of Pb, Bi or Po can be far wider than the real one, as it is in PbTe and Bi₂Te₃.", "With spin–orbit coupling a gap in r²SCAN+rVV10 is usually too narrow, unless the bands are inverted, so it needn't be nearer the real one than the gap without."], "values": {"host_band_gap_eV": 0.83, "stable_charges": [1, -1], "transition_levels": [{"charges": "+1/-1", "above_valence_band_eV": 0.58, "below_conduction_band_eV": 0.25}], "formation_energy_with_fermi_level_at_valence_band_top_eV": {"+1": -0.1, "0": 0.6, "-1": 1.06}, "formation_energy_with_fermi_level_in_mid_gap_eV": 0.31, "growth_for_these_energies": {"favours_the_defect": "most", "chemical_potentials_from_elements_at_0_K_eV": {"Te": -0.02, "Sb": -0.71}, "in_equilibrium_with": ["the phases into which the crystal would decompose, in its place", "solid Sb₂Se₃ from the Materials Project", "solid SbSe₂ (structure by analogy)", "solid Te₂Se from our own calculations"]}, "capture_of_a_carrier": {"charge_before": -1, "captures": "hole", "zero_phonon_line_eV": 0.46, "relaxation_energy_eV": 0.29, "mean_phonon_energy_meV": 10, "huang_rhys_factor": 28.4, "classical_barrier_to_nonradiative_capture_eV": 0.03, "emission_peak_if_radiative_eV": null, "emission_width_at_300_K_eV": null}}, "structure": {"cell": {"a": 11.912, "b": 4.034, "c": 12.282, "beta": 105.68}, "sites": [["Bi", "2e", 0.1757, 0.25, 0.4963], ["Sb", "2e", 0.3521, 0.25, 0.9323], ["Sb", "2e", 0.5865, 0.25, 0.6448], ["Sb", "2e", 0.9426, 0.25, 0.1678], ["Se", "2e", 0.1313, 0.25, 0.9836], ["Se", "2e", 0.2521, 0.25, 0.2946], ["Se", "2e", 0.5859, 0.25, 0.9066], ["Se", "2e", 0.6128, 0.25, 0.4397], ["Se", "2e", 0.7589, 0.25, 0.2428], ["Se", "2e", 0.975, 0.25, 0.6204]], "relaxed_in": "r²SCAN+rVV10", "starting_structure": "a calculated one from the Alexandria database"}, "ground_state": {"method": "r²SCAN+rVV10", "program": "our DFT code", "energy_above_hull_meV_per_atom": 23, "magnetic_order": "none"}, "notes_on_the_results": {"notes": ["Aligned by the mean electrostatic potential, HSE06's valence-band top lies 0.16 eV below r²SCAN+rVV10's, and its conduction-band bottom 0.12 eV above r²SCAN+rVV10's, whose gap is 0.55 eV with the supercell's settings. These values leave out spin–orbit coupling, which narrows the ground state's gap by 0.24 eV. Unless it is said below, a deep level stays put while those edges move, so its depth changes by that edge's shift.", "The level (+1/−1) takes more than one electron at once (negative U), and there the charge 0 lies 0.12 eV higher.", "At a charge of +1, it has 6 Se at 2.74 to 2.94 Å, where Sb had 6 Se at 2.78 to 2.98 Å. At a charge of −1, it has 4 Se at 2.70 to 2.95 Å, where Sb had 6 Se at 2.78 to 2.98 Å (of which 2 Se are now 3.44 to 3.65 Å away), and one Se atom has moved 0.9 Å away from the defect's site.", "These energies put the crystal 23 meV per atom above its competing phases of other formulas, which is within the functional's error, so it is taken as level with them, which narrows the chemical potentials' range or fixes them.", "At a charge of −1 the defect can capture a hole from the valence-band top, which frees 0.46 eV. The atoms then move, by 6.9 amu^½ Å in mass-weighted distance, and give 0.29 eV to phonons, so the emission peaks at 0.17 eV. Of that relaxation, 0.08 eV is the correction for the cell's size, mostly for the ions' polarisation beyond it. The motion and its forces are only those within the cell. By the forces that set off that motion, the phonons' mean energy is 10 meV, and so the Huang–Rhys factor is 28. That makes the band 0.13 eV wide at half its height in the cold, and 0.29 eV at 300 K. The two states' parabolas cross 0.03 eV up, which is the classical barrier to capture without light. Any error in HSE06's gap passes into these energies. This capture is at the level (0/−1), 0.46 eV above the valence-band top and 0.37 eV below the conduction-band bottom. That isn't among the levels above, since the state at a charge of 0 misses being stable by 0.12 eV where it comes nearest. In that state, with one unpaired electron and 61% of the atoms' spin on one Te and one Se, it has 6 Se at 2.72 to 3.24 Å, where Sb had 6 Se at 2.78 to 2.98 Å. Stiff modes rule the phonons' mean energy, so the Huang–Rhys factor is a lower bound. By these energies so much of what the capture frees goes to phonons that it would hardly give light, so its peak and width are only for information. In our tests in GaN, this method's emission peaks were 0.15 to 0.9 eV too low.", "With the Fermi level less than 0.10 eV above the valence-band top its energy is below zero, so it would form until it had pushed the Fermi level back."], "on_the_method": {"known_error": "Twenty donors' levels were 0.15 eV from measured ones on average, but the seven deeper than 0.1 eV were 0.4 off and the worst 1.4; formation energies were 0.5 eV off for Schottky and Frenkel pairs, nearly all in halides, and a like calculation of neutral oxygen vacancies was 0.8 eV off."}}, "run_times": {"this_property": ["Our DFT code, r²SCAN single point, 2 runs (20 atoms): 9 s (18 k-points) and 41 s (72 k-points) on 4 vCPUs.", "Our DFT code, r²SCAN single point with band energies, 2 runs (20 atoms, 48 k-points): 61 s (bands at 26 k-points) and 90 s (bands at 101 k-points) on 4 vCPUs (Intel Xeon 6975P-C).", "Our DFT code, r²SCAN single point with band energies (20 atoms, 48 k-points, bands at 53 k-points): 3 s on one H100 GPU.", "Our DFT code, HSE06 single point with band energies (20 atoms, 36 k-points, bands at 7 k-points): 2.4 h on 32 vCPUs (Intel Xeon).", "Our DFT code, r²SCAN single point with band energies (20 atoms, 36 k-points, bands at 4 k-points): 65 s on 4 vCPUs (Intel Xeon).", "Our DFT code, r²SCAN DFPT Γ-point phonons, permittivity and Born charges with their ground state (20 atoms, 48 k-points, 144-point k-mesh for the density and further k-points of its own for the field's response): 6.9 min on 16 vCPUs (AMD EPYC).", "Our DFT code, r²SCAN DFPT Γ-point phonons with their ground state (20 atoms, 180 k-points): 5.4 min on 16 vCPUs (AMD EPYC).", "pydefect, finite-size charge corrections, 13 runs: 2 to 3 s each on 4 vCPUs, summing to 29 s.", "Its runs, timed or not, include those on the perfect crystal, and any on an element, but not those behind its hull of competing phases."]}}